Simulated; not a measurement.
{"formula": "Fe4Ni5Rh4", "space_group": "I4/m", "property": "electric field gradients and quadrupole couplings", "method": {"name": "r²SCAN", "program": "our DFT code", "known_error": "In our tests on 74 crystals, none a known magnet or with a U, 83 quadrupole couplings lay typically 10% from the measured ones, but small ones can be far off, and in four salts with nearly degenerate d orbitals Fe's Mössbauer splittings were mostly 1.6 to 3 times too large."}, "notes": ["The gradients are for atoms at rest. Vzz is the tensor's principal value of largest size. A coupling is the size of eQVzz/h, for the isotope's tabulated quadrupole moment Q (Stone, IAEA, INDC(NDS)-0833, 2021). A site's number counts its element's sites in the structure's order.", "The gradients are those of the magnetic state, whose order, uneven filling of the orbitals or slight distortion can give a site a gradient or an asymmetry that the structure's symmetry forbids. Where it makes a site's atoms differ, the largest is given. An NQR line leaves out the hyperfine field of that order, which would split it.", "The remaining notes are on the crystal's structure and ground state.", "r²SCAN puts the magnetic metals Cr, Fe and Co too low in energy beside many of their compounds, so one that has been made can seem unstable, most of all where that element is among its competing phases.", "r²SCAN can give a metal moments that are too large, or that the real one lacks, and can choose the wrong order."], "caution": "Some of these results are doubtful; see the notes after them.", "structure": {"cell": {"a": 9.268, "c": 3.699}, "sites": [["Fe", "8h", 0.143, 0.2224, 0], ["Ni", "2a", 0, 0, 0], ["Ni", "8h", 0.3177, 0.4568, 0], ["Rh", "8h", 0.0906, 0.6208, 0]], "relaxed_in": "r²SCAN", "starting_structure": "a calculated one from the Alexandria database"}, "values": {"sites": {"Fe": {"Vzz_1e21_V_per_m2": -2.65, "asymmetry": 0.23}, "Ni1": {"Vzz_1e21_V_per_m2": 1.58, "asymmetry": 0.0, "Vzz_axis": "along c", "isotope": "61Ni", "quadrupole_coupling_size_MHz": 6.19, "highest_NQR_line_MHz": 3.1}, "Ni2": {"Vzz_1e21_V_per_m2": 1.5, "asymmetry": 0.09, "Vzz_axis": "at right angles to c", "isotope": "61Ni", "quadrupole_coupling_size_MHz": 5.88, "highest_NQR_line_MHz": 2.95}, "Rh": {"Vzz_1e21_V_per_m2": 1.24, "asymmetry": 0.23}}}, "ground_state": {"method": "r²SCAN", "program": "our DFT code", "energy_above_hull_meV_per_atom": 54, "magnetic_order": "ferromagnetic"}, "notes_on_the_results": {"notes": ["By Löwdin's projections, Ni1's d orbitals hold 8.81 electrons, and dxy + dx²−y² − (dxz + dyz)/2 − dz² is +0.07, with z along the axis of Vzz; Ni2's d orbitals hold 8.78 electrons, and dxy + dx²−y² − (dxz + dyz)/2 − dz² is +0.07, with z along the axis of Vzz. These counts move charge from anions to cations, so they compare only between sites with like neighbours, and to about 0.03 electron. A positive imbalance makes Vzz more positive, but uneven p orbitals, which aren't counted, often outweigh it.", "The gradient at Ni1 and Ni2 is less sure than the known error says. In our repeats of gradients over 0.3 × 10²¹ V/m² that passed our other checks, our DFT code's and VASP's sizes differed by over a quarter at 17 of 48 sites of Ni and 12 of 44 of Ir, against 4% of all others.", "At Fe and Rh, a coarser mesh of k-points may change the gradient by up to a quarter, or by 0.04 × 10²¹ V/m² where it is small.", "The remaining notes are on the crystal's structure and ground state.", "The ground state leaves out spin–orbit coupling, which is strong on Rh, and can change or remove the moments, and with them the order and any gap."]}, "run_times": {"this_property": ["Our DFT code, r²SCAN single point with electric field gradients, 2 runs (13 atoms, spin-polarised): 34 s (648 k-points) and 63 s (1,296 k-points) on 16 vCPUs (AMD EPYC).", "Our DFT code, r²SCAN single point (13 atoms, 648 k-points, spin-polarised): 61 s on 16 vCPUs (AMD EPYC).", "Together these used 42 vCPU-minutes."]}}